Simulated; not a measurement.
{"material": "Na on CdS(0001)", "family": "semiconductors under one contact", "design": {"semiconductor": "CdS", "face": "(0001)", "contact": "Na"}, "name": "Na on CdS(0001)", "semiconductor": "CdS", "semiconductor_face": "(0001)", "contact": "Na", "contact_structure": "bcc", "contact_space_group": "Im-3m", "spin": "none, so any magnetic order is left out", "terminating_element": null, "segregated_element": null, "method": "Periodic cells of alternating semiconductor and contact, each with two interfaces and its own orientation of the contact, which takes the strain. The learned potential PET-MAD chose each cell's endings and arrangement. Our DFT code then relaxed all but the semiconductor's middle in r²SCAN (PAW, 480 eV). A barrier joins r²SCAN's Fermi level to the bulk's HSE06 band edges through the electrostatic potential in that middle, with spin–orbit coupling in the valence edge. It is the named face's, and the interface energy is the mean of that face's and the opposite one's. The interface energy is against the bulk semiconductor and the strained contact, whose strain energy is the learned potential's, at the chemical potentials given, which are in the middle of any range that is left free, and against the pure element for any added atoms. That with no reservoir has each cell at the potentials that favour it least, of those that the two crystals allow. A relaxation has settled once its forces are under 0.12 eV/Å and the next step promises under 0.03 eV, or once they are under 0.35 eV/Å and two steps have gained under 0.03 eV.", "check_against_measurements": {"summary": "The calculated electron barriers were compared with 84 published values, for cleanly laid metals and a few silicides on 16 semiconductors, and their difference between two semiconductors under one contact was 0.42 eV off (root mean square), or 0.38 eV without two partly finished cases. Diamond, SiC, GaN and ZnO were then set aside, as their barriers had been 0.6 to 1.2 eV off in separate checks of changing the contact, and on the other eleven it was 0.30 eV off, against 0.58 eV for predicting none, with barriers that were 0.16 eV too low on average, and nearly 0.4 eV on ZnS, ZnTe and CdTe. The difference between two contacts on one III–V crystal was worse than predicting none, and so was that between two nitrides or other such compounds on Si or Ge. On Ge, counting a later comparison, six of the seven contacts that were calculated under 0.35 eV measure 0.49 to 0.60. The ordered alloys, InAs, GaSb, AlSb, AlP, BP, BAs, BeTe, CdSe, the polar faces of CdS, compound contacts on any of these but Si and Ge, hole barriers, interface energies and the effect of changing the face are unchecked.", "properties": {"electron barrier": {"bar": "missed, with an error in a change of 0.42 eV, against a bar of 0.40 and 1.50 for predicting no change, once two partly finished cases are counted", "least_change_taken_as_resolved": "0.45 eV"}}, "failed": {"a barrier's change between two contacts on one III–V crystal": "an error in a change of 0.22 eV, against a bar of 0.40 and 0.17 for predicting no change", "a barrier's change between two nitrides or other such compounds on Si or Ge": "an error in a change of 0.36 eV, against a bar of 0.40 and 0.26 for predicting no change"}}, "notes": ["on this polar face the barrier is rough, as the potential's slope in the semiconductor's middle is followed in a straight line to the face", "every interface is clean and at 0 K; the search lets the outer 3 to 4 Å of each crystal mix, which for a reactive metal can take up most or all of the contact, as that may be only 11 Å thick", "the search is short and can miss the lowest arrangement, and the barriers have no image lowering or band bending", "the k-mesh is shifted to leave out the zone's centre, so states at a band's very edge aren't sampled; a negative barrier means that the Fermi level lies in the band, and its size is rough", "VASP supplied the band edges' small steps from the k-mesh to the true extrema, and the spin–orbit shift", "the search could add or remove outer atoms, so the element that meets the contact needn't be the one that usually ends this face"], "caution": "Some of these results are doubtful; see the notes after them.", "electron_barrier_eV": -0.45, "hole_barrier_eV": 2.61, "hse06_band_gap_eV": 2.16, "interface_energy_J_per_m2": -3.14, "interface_energy_with_no_reservoir_J_per_m2": -2.36, "values_are": "means over the cells", "cells_without_a_result": 0, "barrier_standard_error_eV": 0.14, "barrier_standard_error_is": "from the 0.14 eV by which such a contact's cells usually scatter", "chemical_potentials_against_the_elements_eV": {"Cd": -0.81, "S": -0.81, "Na": 0.0}, "cells": [{"contact_face": "(110)", "contact_strains_percent": [0.8, -1.2], "area_angstrom2": 75.3, "formula": "Cd35Na27S44", "electron_barrier_eV": -0.45, "hole_barrier_eV": 2.61, "interface_energy_J_per_m2": -3.14, "rough_electron_barrier_at_the_opposite_face_eV": -0.37, "depth_of_the_deepest_atom_whose_bonding_differs_from_the_bulks_angstrom": 6.8, "k_mesh": [4, 4, 1], "largest_force_eV_per_angstrom": 0.045, "relaxation_settled": true, "thickest_mixed_layer_angstrom": 7.9, "contact_atoms": 27, "contact_atoms_over_3.6_angstrom_from_the_semiconductors": 0, "structure_from_the_learned_potential": {"lattice_angstrom": [[0.0, 7.223, 0.0], [-10.426, -3.612, 0.0], [-0.475, 0.917, 34.926]], "species": ["S", "S", "S", "Cd", "Na", "Na", "Na", "Na", "Na", "S", "Na", "S", "S", "S", "Cd", "Cd", "Cd", "Cd", "Na", "Na", "Na", "S", "S", "S", "S", "S", "Cd", "Cd", "Cd", "Cd", "Cd", "S", "S", "S", "S", "S", "Cd", "Cd", "Cd", "Cd", "Cd", "S", "S", "S", "S", "S", "Cd", "Cd", "Cd", "Cd", "Cd", "S", "S", "S", "S", "S", "Cd", "Cd", "Cd", "Cd", "Cd", "S", "S", "S", "S", "S", "Cd", "Cd", "Cd", "Cd", "Cd", "Cd", "Cd", "S", "S", "S", "S", "S", "Cd", "Cd", "Cd", "Na", "Na", "Na", "Na", "Na", "S", "S", "S", "S", "S", "Na", "Na", "Na", "Na", "Na", "Na", "Na", "S", "S", "Na", "Na", "Na", "Na", "Na", "Na"], "cartesian_positions_angstrom": [[-1.75, 2.007, -18.298], [-4.73, 5.89, -16.691], [-8.685, -0.234, -15.832], [-9.053, 2.22, -16.668], [-6.191, 0.446, -14.637], [-2.362, 7.094, -16.372], [-8.52, 4.942, -13.904], [-11.254, -0.916, -15.182], [-5.22, 4.517, -14.412], [-6.98, 2.706, -13.15], [-9.284, 1.306, -13.598], [-10.719, 3.439, -14.741], [-6.18, -1.03, -12.316], [-0.316, 2.826, -12.356], [-1.509, 0.446, -12.613], [-5.326, 3.867, -11.54], [-3.783, -0.488, -11.545], [-2.691, 3.317, -11.527], [-8.486, -2.115, -10.714], [-6.628, 1.146, -10.753], [-10.439, 1.117, -10.35], [-6.295, 3.605, -9.022], [-10.421, 3.594, -9.072], [-8.374, -0.003, -8.879], [-4.228, 0.041, -8.97], [-2.073, 3.654, -8.85], [-4.183, 2.454, -8.035], [-6.252, -1.213, -8.021], [-10.479, -1.291, -8.001], [-2.122, 6.116, -8.03], [-8.405, 2.44, -7.989], [-10.426, -1.204, -5.5], [-6.256, -1.204, -5.5], [-8.341, 2.408, -5.5], [-2.085, 6.019, -5.5], [-4.17, 2.408, -5.5], [-8.341, 0.0, -4.666], [-4.17, 0.0, -4.666], [-6.256, 3.612, -4.666], [0.0, 0.0, -4.666], [-2.085, 3.612, -4.666], [-8.341, 0.0, -2.112], [-4.17, 0.0, -2.112], [-6.256, 3.612, -2.112], [0.0, 0.0, -2.112], [-2.085, 3.612, -2.112], [-10.426, -1.204, -1.277], [-6.256, -1.204, -1.277], [-8.341, 2.408, -1.277], [-2.085, 6.019, -1.277], [-4.17, 2.408, -1.277], [-10.426, -1.204, 1.277], [-6.256, -1.204, 1.277], [-8.341, 2.408, 1.277], [-2.085, 6.019, 1.277], [-4.17, 2.408, 1.277], [-8.341, 0.0, 2.112], [-4.17, 0.0, 2.112], [-6.256, 3.612, 2.112], [0.0, 0.0, 2.112], [-2.085, 3.612, 2.112], [-8.341, 0.0, 4.666], [-4.17, 0.0, 4.666], [-6.256, 3.612, 4.666], [0.0, 0.0, 4.666], [-2.085, 3.612, 4.666], [-10.426, -1.204, 5.5], [-6.256, -1.204, 5.5], [-8.341, 2.408, 5.5], [-2.085, 6.019, 5.5], [-4.17, 2.408, 5.5], [-3.514, -0.503, 7.842], [-0.659, 6.73, 7.846], [-6.061, -1.276, 8.075], [-8.546, 2.334, 8.101], [-0.096, 2.124, 8.14], [-4.124, 2.106, 8.132], [-2.144, 5.65, 9.876], [-8.436, -0.15, 8.759], [-6.162, 3.51, 8.816], [-2.128, 3.072, 9.428], [-5.834, 0.689, 10.278], [-8.744, -3.025, 10.404], [-4.109, 4.736, 11.513], [-2.126, 0.036, 11.974], [-10.486, 1.051, 11.365], [-8.178, -0.444, 11.275], [-6.341, 3.205, 11.342], [-2.091, 2.689, 12.046], [-0.014, -0.825, 13.536], [-4.054, -0.627, 13.867], [-9.948, -1.537, 13.027], [-4.655, 2.066, 13.188], [-6.572, -1.873, 13.485], [-7.85, 1.477, 13.356], [-2.165, 4.582, 13.996], [-1.786, 0.893, 14.784], [-8.774, 3.832, 15.281], [-8.552, -0.701, 15.226], [-6.221, 3.074, 15.332], [-7.037, -2.099, 17.123], [-4.53, 1.155, 16.072], [0.287, 2.284, 17.492], [-7.329, 1.036, 16.994], [-4.234, 4.825, 16.292], [-0.011, 4.713, 15.945]]}, "structure_relaxed_in_r2scan": {"lattice_angstrom": [[0.0, 7.223, 0.0], [-10.426, -3.612, 0.0], [-0.454, 0.908, 34.93]], "species": ["S", "S", "S", "Cd", "Na", "Na", "Na", "Na", "Na", "S", "Na", "S", "S", "S", "Cd", "Cd", "Cd", "Cd", "Na", "Na", "Na", "S", "S", "S", "S", "S", "Cd", "Cd", "Cd", "Cd", "Cd", "S", "S", "S", "S", "S", "Cd", "Cd", "Cd", "Cd", "Cd", "S", "S", "S", "S", "S", "Cd", "Cd", "Cd", "Cd", "Cd", "S", "S", "S", "S", "S", "Cd", "Cd", "Cd", "Cd", "Cd", "S", "S", "S", "S", "S", "Cd", "Cd", "Cd", "Cd", "Cd", "Cd", "Cd", "S", "S", "S", "S", "S", "Cd", "Cd", "Cd", "Na", "Na", "Na", "Na", "Na", "S", "S", "S", "S", "S", "Na", "Na", "Na", "Na", "Na", "Na", "Na", "S", "S", "Na", "Na", "Na", "Na", "Na", "Na"], "cartesian_positions_angstrom": [[-1.772, 2.033, -18.309], [-4.728, 5.887, -16.703], [-8.692, -0.219, -15.84], [-9.092, 2.21, -16.665], [-6.188, 0.451, -14.636], [-2.37, 7.1, -16.366], [-8.506, 4.955, -13.928], [-11.273, -0.889, -15.181], [-5.178, 4.513, -14.434], [-6.994, 2.711, -13.153], [-9.298, 1.32, -13.597], [-10.696, 3.451, -14.776], [-6.166, -1.043, -12.332], [-0.292, 2.83, -12.368], [-1.501, 0.467, -12.625], [-5.333, 3.855, -11.55], [-3.749, -0.553, -11.548], [-2.683, 3.292, -11.515], [-8.476, -2.117, -10.738], [-6.608, 1.127, -10.782], [-10.453, 1.132, -10.379], [-6.308, 3.604, -9.038], [-10.413, 3.595, -9.091], [-8.378, 0.0, -8.901], [-4.231, 0.039, -8.978], [-2.075, 3.649, -8.862], [-4.194, 2.451, -8.044], [-6.251, -1.216, -8.03], [-10.478, -1.289, -8.012], [-2.12, 6.117, -8.043], [-8.403, 2.439, -7.996], [-10.426, -1.204, -5.5], [-6.256, -1.204, -5.5], [-8.341, 2.408, -5.5], [-2.085, 6.019, -5.5], [-4.17, 2.408, -5.5], [-8.341, 0.0, -4.666], [-4.17, 0.0, -4.666], [-6.256, 3.612, -4.666], [0.0, 0.0, -4.666], [-2.085, 3.612, -4.666], [-8.341, 0.0, -2.112], [-4.17, 0.0, -2.112], [-6.256, 3.612, -2.112], [0.0, 0.0, -2.112], [-2.085, 3.612, -2.112], [-10.426, -1.204, -1.277], [-6.256, -1.204, -1.277], [-8.341, 2.408, -1.277], [-2.085, 6.019, -1.277], [-4.17, 2.408, -1.277], [-10.426, -1.204, 1.277], [-6.256, -1.204, 1.277], [-8.341, 2.408, 1.277], [-2.085, 6.019, 1.277], [-4.17, 2.408, 1.277], [-8.341, 0.0, 2.112], [-4.17, 0.0, 2.112], [-6.256, 3.612, 2.112], [0.0, 0.0, 2.112], [-2.085, 3.612, 2.112], [-8.341, 0.0, 4.666], [-4.17, 0.0, 4.666], [-6.256, 3.612, 4.666], [0.0, 0.0, 4.666], [-2.085, 3.612, 4.666], [-10.426, -1.204, 5.5], [-6.256, -1.204, 5.5], [-8.341, 2.408, 5.5], [-2.085, 6.019, 5.5], [-4.17, 2.408, 5.5], [-3.533, -0.524, 7.845], [-0.635, 6.706, 7.85], [-6.072, -1.282, 8.072], [-8.524, 2.326, 8.1], [-0.099, 2.103, 8.131], [-4.12, 2.086, 8.126], [-2.143, 5.65, 9.869], [-8.435, -0.163, 8.768], [-6.163, 3.499, 8.821], [-2.125, 3.072, 9.42], [-5.842, 0.682, 10.28], [-8.74, -3.038, 10.423], [-4.113, 4.744, 11.509], [-2.123, 0.051, 11.956], [-10.478, 1.059, 11.359], [-8.183, -0.45, 11.278], [-6.326, 3.199, 11.346], [-2.088, 2.705, 12.048], [-0.002, -0.81, 13.514], [-4.051, -0.62, 13.864], [-9.946, -1.53, 13.031], [-4.647, 2.075, 13.189], [-6.57, -1.872, 13.497], [-7.845, 1.478, 13.357], [-2.16, 4.594, 13.997], [-1.778, 0.903, 14.78], [-8.779, 3.824, 15.291], [-8.556, -0.705, 15.23], [-6.222, 3.075, 15.341], [-7.046, -2.096, 17.137], [-4.527, 1.154, 16.073], [0.273, 2.281, 17.496], [-7.326, 1.039, 16.986], [-4.236, 4.833, 16.295], [-0.006, 4.712, 15.949]]}}], "notes_on_the_results": {"notes": ["in cell 1 the two interfaces together are rich in the semiconductor's anions, as the search could choose among a face's endings and add atoms; a real contact with fewer to draw on could have another barrier", "in cell 1 none of the contact's atoms is clear of the semiconductor's, so the Fermi level is the reacted layer's, which needn't be a metal", "at electron barriers under 0.18 eV the Fermi level is inside r²SCAN's own conduction band, whose electrons may hold the barrier up", "in its cell the two crystals have mixed, so the interface isn't abrupt: the barrier there is that of the mixed layer found, and not of the contact's own crystal and face, and the interface energy includes the heat of that reaction, as far as this thin cell and short search let it go", "the search could add or remove atoms at the chemical potentials given, as if from a reservoir, and the interface energy includes what that gained; had the two crystals been their only source, with pure elements left over, the same cells would give −2.36 J/m², or less if those elements reacted in turn", "in cell 1 the thin contact has sheared, changed its structure or lost its order, as most atoms in its middle have left its crystal's sites, and the interface energy includes what that gained", "the calculated gap is 0.2 to 0.4 eV narrower than the measured one"]}, "run_times": ["structure search with the learned potential PET-MAD, 2 runs (63 to 106 atoms): 446 to 519 s each on 16 vCPUs (AMD EPYC).", "r²SCAN relaxation in our DFT code (106 atoms): 86 s on 16 vCPUs (AMD EPYC).", "r²SCAN single point in our DFT code (106 atoms): 291 s on 16 vCPUs (AMD EPYC)."]}